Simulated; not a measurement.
{"formula": "SrMnGe", "space_group": "P4/nmm", "property": "altermagnetism and spin splitting", "method": {"name": "r²SCAN+rVV10", "program": "dft", "known_error": "Its classing of a given order agreed with a second analysis for all 137 antiferromagnets in our tests, so it is as sure as the calculated order and structure."}, "notes": ["In the calculated order, spins are opposed in all of the Mn–Mn pairs at 3.10 Å and in none at 4.38 Å. The real crystal's pattern can be another.", "The remaining notes are on the crystal's structure and ground state.", "A crystal with this formula and space group has been made, but this one began from another, predicted structure, and needn't have the same arrangement of atoms.", "r²SCAN+rVV10 can choose the wrong magnetic order, or give one to a crystal that really has none."], "caution": "The crystal's structure or ground state is in some doubt; see the notes after the results.", "structure": {"origin_choice": 2, "cell": {"a": 4.378, "c": 7.426}, "sites": [["Sr", "2c", 0.25, 0.25, 0.3306], ["Mn", "2a", 0.75, 0.25, 0], ["Ge", "2c", 0.25, 0.25, 0.7976]], "relaxed_in": "r²SCAN+rVV10", "starting_structure": "a guess, made by putting other elements into a structure that a learned potential had relaxed, and scaling its cell"}, "values": {"is_altermagnet": false, "largest_spin_moment_within_a_sphere_μB": 4.0}, "measured": ["Measured: ordered moment 3.29 μB (for Mn, at a low temperature, by neutron diffraction).", "Measured: ordered moment 3.29 μB (powder, for Mn, neutron diffraction)."], "ground_state": {"method": "r²SCAN+rVV10", "program": "dft", "energy_above_hull_meV_per_atom": 0, "magnetic_order": "antiferromagnetic"}, "notes_on_the_results": {"notes": ["It isn't an altermagnet, since a translation takes one spin's atoms to the other's, which makes the two spins' bands the same at every k-point. None of the orders that were searched is one.", "The remaining notes are on the crystal's structure and ground state.", "The crystal's relaxation moved far from the starting structure.", "The crystal's strongest bonds, judged by their lengths, formed layers before its relaxation, and now form a three-dimensional network.", "Calculated moments can open a gap as narrow as this crystal's in one that is really a metal, as r²SCAN's do in TaSe₂, though a real gap may also be wider."]}}